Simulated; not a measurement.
{"formula": "Y2In9Sn", "space_group": "P4/mmm", "property": "electric field gradients and quadrupole couplings", "method": {"name": "r²SCAN", "program": "dft", "known_error": "In our tests on 74 crystals, 83 quadrupole couplings of various elements lay typically 10% from the measured ones, and within 25% four times in five, though small ones can be far off."}, "notes": ["The gradients are for atoms at rest. Vzz is the tensor's principal value of largest size. A coupling is the size of eQVzz/h, for the isotope's tabulated quadrupole moment Q (Stone, IAEA, INDC(NDS)-0833, 2021). A site's number counts its element's sites in the structure's order.", "Spin–orbit coupling is left out, which can move the gradients at and beside In and Sn. In our tests it moved some heavy elements' by next to nothing, and Bi's in Bi₂Se₃ by over half.", "The remaining notes are on the crystal's structure and ground state.", "r²SCAN puts grey tin, the reference for Sn, about 0.1 eV per atom too far below white tin, the metal (against the real difference in Mehl et al., arXiv:2010.07168). So a metal's formation energy can be about 0.1 eV too high for each Sn atom, as our fit to measured intermetallics also finds, with a wide scatter. That changes its energy above the hull only where elemental Sn is a competing phase."], "caution": "Some of these results are doubtful; see the notes after them.", "structure": {"cell": {"a": 4.636, "c": 14.115}, "sites": [["Y", "2g", 0, 0, 0.3392], ["In", "1c", 0.5, 0.5, 0], ["In", "2e", 0, 0.5, 0.5], ["In", "2h", 0.5, 0.5, 0.3364], ["In", "4i", 0, 0.5, 0.1695], ["Sn", "1a", 0, 0, 0]], "relaxed_in": "r²SCAN", "starting_structure": "a calculated one from the Alexandria database"}, "values": {"sites": {"Y": {"Vzz_1e21_V_per_m2": null}, "In1": {"Vzz_1e21_V_per_m2": -2.78, "asymmetry": 0.0, "Vzz_axis": "along c", "isotope": "115In", "quadrupole_coupling_size_MHz": 51.9, "highest_NQR_line_MHz": 8.65}, "In2": {"Vzz_1e21_V_per_m2": 11.7, "asymmetry": 0.2, "Vzz_axis": "at right angles to c", "isotope": "115In", "quadrupole_coupling_size_MHz": 217, "highest_NQR_line_MHz": 36.1}, "In3": {"Vzz_1e21_V_per_m2": 12.6, "asymmetry": 0.0, "Vzz_axis": "along c", "isotope": "115In", "quadrupole_coupling_size_MHz": 235, "highest_NQR_line_MHz": 39.2}, "In4": {"Vzz_1e21_V_per_m2": 6.19, "asymmetry": 0.37, "Vzz_axis": "at right angles to c", "isotope": "115In", "quadrupole_coupling_size_MHz": 116, "highest_NQR_line_MHz": 19.0}, "Sn": {"Vzz_1e21_V_per_m2": 8.33, "asymmetry": 0.0}}}, "ground_state": {"method": "r²SCAN", "program": "dft", "energy_above_hull_meV_per_atom": 59, "magnetic_order": "none"}, "notes_on_the_results": {"notes": ["In 10²¹ V/m², Vzz comes out as +0.1 (asymmetry 0.00) at Y. That isn't given as a value, since it changes much with the k-points.", "At In1, a coarser mesh of k-points changes the gradient by 6%.", "At In4, a coarser mesh of k-points changes the gradient by 7%.", "By Löwdin's projections, In2's p orbital along the axis of Vzz holds 0.56 electrons, and the two across it 0.74 each on average; In3's p orbital along the axis of Vzz holds 0.55 electrons, and the two across it 0.73 each on average; In4's p orbital along the axis of Vzz holds 0.56 electrons, and the two across it 0.65 each on average. These counts move charge from anions to cations, so they compare only between sites with like neighbours, and to about 0.03 electron. In our tests an imbalance of under 0.2 electron followed the gradient poorly.", "At Sn, a coarser mesh of k-points may change the gradient by up to a quarter, or by 0.04 × 10²¹ V/m² where it is small."]}, "run_times": {"this_property": ["r²SCAN single point with electric field gradients (12 atoms, 588 k-points): 10 s on 16 vCPUs (AMD EPYC).", "r²SCAN single point with electric field gradients (12 atoms, 288 k-points): 24 s on 4 vCPUs (AMD EPYC).", "r²SCAN single point (12 atoms, 288 k-points): 32 s on 4 vCPUs (AMD EPYC).", "Together these used 6.4 vCPU-minutes."]}}